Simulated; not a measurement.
{"material": "Pnnm CuSe₂(010) on Pm-3m TbHg(110)", "family": "joints between two conductors", "design": {"substrate": "TbHg", "film": "CuSe2", "fit": 1}, "method": "One abrupt interface between two stoichiometric slabs in vacuum, at 0 K, with the film strained to the substrate. Indices are on the axes of each space group's standard setting. Each crystal was relaxed beforehand in r²SCAN+rVV10 in VASP. The learned potential PET-MAD ranked its faces and endings, and with D3 chose the arrangement, and but for magnetic metals and some other magnets set the film's thinning and inner displacements and each slab's far face, which DFT holds as they are. r²SCAN+rVV10 in our DFT code (PAW, 480 eV, dipole correction) relaxed up to 6 Å on each side of the interface, and the same atoms of each slab alone, for up to three pairs of endings. The values are those of the pair with the highest work of separation less the cost of its two cuts, which is the potential's less what the bare slabs gain in DFT.", "check_against_measurements": {"summary": "The works were compared with published values for 30 pairs. The 6 pairs of solid elements, whose values rest on estimated surface energies, were 0.27 J/m² off (root mean square), but the 24 of a metal on a carbide, nitride or boride, mostly measured as liquid drops and then raised by 28% (the median by which the solid metals' calculated surface energies exceed their liquids' measured surface tensions), were 1.3 J/m² too high on average, and their differences hardly beat predicting none (1.15 against 1.26 J/m²). The work functions of 41 faces, nearly all of elements, were 0.31 eV off, and 0.11 eV too low on average. Works between other compounds, and the distance, are unchecked. About a fifth of the library was added after this comparison: most of its magnets, ordered alloys and semimetals, every crystal of over 24 atoms, and those with Pr, Nd or a noble gas.", "properties": {"work of separation": {"bar": "missed, with an error in a change of 1.18 J/m², against a bar of 0.45 and 1.44 for predicting no change", "least_change_taken_as_resolved": "1.45 J/m²"}, "contact potential": {"bar": "missed, with an error in a change of 0.41 eV, against a bar of 0.30 and 0.82 for predicting no change", "least_change_taken_as_resolved": "0.45 eV"}}}, "known_limit": "Where our DFT code holds a lanthanide's 4f shell in the core, it uses pslibrary's PAW files with an added f projector. That projector was set by agreement with VASP, so a repeat in VASP isn't wholly independent.", "warnings": ["The 4f electrons of Tb are held in the core, as for a trivalent atom, by pslibrary's PAW files with an added f projector that was set by agreement with VASP.", "Nothing tests how far the two crystals would react in time, or whether this interface could be grown. Other faces, endings or oxygen contents can give very different values."], "caution": "Some of these results are doubtful; see the notes after them.", "substrate": {"formula": "TbHg", "space_group": "Pm-3m", "lattice_lengths_A": [3.695, 3.695, 3.695], "face": "(110)", "cells_in_the_ending": 1, "outer_planes_before_relaxing": "TbHg, TbHg at 2.6 Å", "on_the_relaxed_bare_face": "each element's outermost atom lies at a depth of 0.0 Å for Tb and 0.0 Å for Hg", "bare_work_function_eV": 3.75}, "film": {"formula": "CuSe2", "space_group": "Pnnm", "lattice_lengths_A": [5.006, 6.195, 3.737], "face": "(010)", "cells_in_the_ending": 1, "outer_planes_before_relaxing": "Se, Cu at 0.7 Å, Se at 1.4 Å", "on_the_relaxed_bare_face": "each element's outermost atom lies at a depth of 0.0 Å for Se and 0.9 Å for Cu", "note": "The lattice lengths are the unstrained crystal's, and the bare levels the strained film's.", "bare_work_function_eV": 5.27}, "fit": "1 cell of CuSe₂(010) on 1 of TbHg(110), with [001] along [001], in 19.3 Å² and 22 atoms; the film is strained by +4.4% and −1.1% in the plane and −1.9% along its normal", "values": {"work_of_separation_J_per_m2": 3.22, "shortest_distance_across_A": 2.69, "contact_potential_eV": 1.52}, "standard_errors": {}, "definitions": {"work_of_separation_J_per_m2": "The energy to part the interface into two relaxed slabs, with the film still strained.", "shortest_distance_across_A": "The shortest distance between an atom of the substrate and one of the film.", "contact_potential_eV": "The film's work function less the substrate's, on the bare faces that join."}, "search": ["the learned potential PET-MAD, with D3's dispersion, relaxed 32 placings, and has a work of separation of 3.29 J/m² for this one", "TbHg ends, before relaxing and in one cell of its face, in TbHg, TbHg at 2.6 Å", "CuSe₂ ends, before relaxing and in one cell of its face, in Se, Cu at 0.7 Å, Se at 1.4 Å", "the potential has no spin, and was given Y in place of Tb"], "other_endings": [], "bonding": "shortest distance across 2.69 Å (Se–Hg, the film's atom first); contacts within 1.17 times their covalent radii and 0.7 Å of both atoms' shortest: Se–Hg 10.4 per nm² at 2.69 Å, Se–Tb 20.7 per nm² at 2.70–2.87 Å, Cu–Tb 5.2 per nm² at 3.00 Å", "structure": {"cell_A": [[3.695, 0.0, 0.0], [0.0, 5.225, 0.0], [0.0, 0.0, 38.4]], "symbols": "Tb Hg Tb Hg Tb Hg Tb Hg Tb Hg Se Cu Se Se Cu Se Se Cu Se Se Cu Se", "substrate_atoms": 10, "positions_from_the_learned_potential_A": [[3.69, 5.21, 7.52], [1.84, 2.6, 7.49], [0.0, 2.6, 10.12], [1.84, 5.22, 10.1], [0.0, 0.0, 12.73], [1.85, 2.61, 12.73], [3.69, 2.61, 15.21], [1.82, 0.02, 15.78], [3.68, 5.2, 18.74], [1.84, 2.65, 17.49], [3.68, 4.95, 30.91], [1.84, 1.15, 29.99], [3.69, 2.93, 29.66], [1.84, 0.21, 27.76], [3.69, 3.78, 27.16], [1.84, 2.13, 26.41], [3.69, 4.68, 24.64], [1.83, 1.13, 24.14], [3.68, 2.66, 23.34], [1.84, 0.12, 20.89], [3.69, 3.93, 21.42], [3.69, 2.58, 19.44]], "relaxed_positions_A": [[3.69, 5.21, 7.52], [1.84, 2.6, 7.49], [0.0, 2.6, 10.12], [1.84, 5.22, 10.1], [0.0, 0.0, 12.73], [1.85, 2.61, 12.73], [3.69, 2.6, 15.24], [1.83, 0.0, 15.79], [3.69, 5.2, 18.72], [1.84, 2.63, 17.51], [3.68, 4.95, 30.95], [1.84, 1.15, 30.04], [3.68, 2.93, 29.7], [1.83, 0.21, 27.8], [3.68, 3.78, 27.2], [1.84, 2.13, 26.46], [3.69, 4.7, 24.64], [1.84, 1.13, 24.2], [3.69, 2.66, 23.36], [1.84, 0.14, 20.91], [3.69, 3.96, 21.45], [3.69, 2.57, 19.46]], "largest_force_eV_per_A": 0.015}, "notes_on_the_results": {"warnings": ["The joined cell has rearranged, moving an atom of Se in CuSe₂ by 2.1 Å, and another search could end elsewhere.", "The crystals have begun to react or mix, and the values include that. These atoms have lost at least half of their shortest bonds to their own crystal, and are bonded to the other: 1 Se of CuSe₂ (from Cu to Tb) and 1 Se of CuSe₂ (from Cu to Hg).", "In the joined cell, through much of the slab of TbHg, some distances between neighbours have changed by about 0.4 Å beyond any strain, so it may no longer have the structure that is named."]}, "run_times": ["structure search with the learned potential PET-MAD and D3 (22 atoms): 140 s on 16 vCPUs (AMD EPYC).", "r²SCAN+rVV10 relaxation of a slab in our DFT code, 3 runs (10 to 22 atoms): 24 to 141 s each on 16 vCPUs (AMD EPYC).", "r²SCAN+rVV10 single point of a slab in our DFT code, 3 runs (10 to 22 atoms): 17 to 61 s each on 16 vCPUs (AMD EPYC, Intel Xeon)."]}